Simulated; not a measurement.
{"formula": "Sc4SnBiTe2", "space_group": "P2/m", "property": "Mössbauer parameters", "of": {"nucleus": "119Sn"}, "method": {"name": "r²SCAN+rVV10", "program": "dft", "known_error": "In our tests its isomer shifts missed 27 measured ones by 0.12 mm/s on average, and its splittings were typically a quarter off, and too large for tin(II)."}, "notes": ["The parameters are for atoms at rest. Velocities are for the γ ray of 23.87 keV. The splitting has the sign of eQVzz, for the excited level's tabulated quadrupole moment Q of −132 mb (Stone, IAEA, INDC(NDS)-0833, 2021).", "The isomer shift is against CaSnO₃ or SnO₂, from the density at the nucleus by a straight line that is fitted to the measured shifts of 27 sites. How well it ranks similar crystals hasn't been tested.", "Spin–orbit coupling is left out, which can move the gradients at and beside Sn, Bi and Te. In our tests it moved some heavy elements' by next to nothing, and Bi's in Bi₂Se₃ by over half."], "values": {"sites": {"Sn": {"isomer_shift_mm_per_s": 1.88, "quadrupole_splitting_mm_per_s": 0.04, "Vzz_1e21_V_per_m2": -0.49, "asymmetry": 0.36, "Vzz_axis": "towards a neighbouring Sc"}}}, "structure": {"cell": {"a": 7.23, "b": 4.163, "c": 7.242, "beta": 109.29}, "sites": [["Sc", "2m", 0.2456, 0, 0.7583], ["Sc", "2n", 0.2403, 0.5, 0.2389], ["Sn", "1a", 0, 0, 0], ["Bi", "1e", 0.5, 0.5, 0], ["Te", "1f", 0, 0.5, 0.5], ["Te", "1g", 0.5, 0, 0.5]], "relaxed_in": "r²SCAN+rVV10", "starting_structure": "a calculated one from the Alexandria database"}, "ground_state": {"method": "r²SCAN+rVV10", "program": "dft", "energy_above_hull_meV_per_atom": 26, "magnetic_order": "none"}, "notes_on_the_results": {"notes": ["At Sn, a coarser mesh of k-points changes the quadrupole splitting by 0.01 mm/s.", "By Löwdin's projections, Sn's valence shell holds 1.48 s and 3.51 p electrons, of which the p orbital along the axis of Vzz holds 1.17 electrons, and the two across it 1.17 each on average. These counts move charge from anions to cations, so they compare only between sites with like neighbours, and to about 0.03 electron. In our tests an imbalance of under 0.2 electron followed the gradient poorly. In a few test crystals an s electron was worth about +3.6 mm/s of shift, and a p electron −0.4."]}, "run_times": {"this_property": ["r²SCAN+rVV10 single point with electric field gradients, 2 runs (8 atoms): 23 s (972 k-points) and 31 s (1,920 k-points) on 16 vCPUs (AMD EPYC).", "r²SCAN+rVV10 single point (8 atoms, 420 k-points): 17 s on 16 vCPUs (AMD EPYC).", "Together these used 19 vCPU-minutes."]}}